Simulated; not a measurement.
{"material": "amorphous Al₅₆B₂₉Ca₁₅ oxide", "family": "silicate glasses and oxynitrides", "design": {"base": "Al", "second": "B", "second_percent": 29, "third": "Ca", "third_percent": 15, "fourth": null, "fourth_percent": 0, "nitrogen": 0}, "nominal_atomic_percent": {"Al": 23.09, "B": 11.96, "Ca": 6.19, "O": 58.76}, "method": "One cell of this glass, which learned potentials quenched from the melt and DFT then relaxed. One cell's values scatter about the glass's. Springs kept the hot anions from pairing. So fast a quench leaves more disorder than a real glass has, and the composition may really crystallise or unmix. VASP then calculated the cells in r²SCAN+rVV10 at one k-point, without spin. A cell counts as relaxed if no force is over 0.15 eV/Å. A learned potential proposes how the ions follow a strain or a field, and directions in which it slides are pinned. That can leave one cell's modulus a fifth too high. The moduli are Voigt's averages, an upper bound. Neighbours are counted within 1.32 times the cation's usual distance to its three nearest anions, and their means are over the cations. The mean bond length averages each kind of bond's median. The formation energy is from the elements' crystals and molecules, whose runs had their own cutoff and k-meshes, with no correction. The electrons' responses are plain r²SCAN's. The spectrum is of independent electrons on a finer mesh, with the empty bands raised by HSE06's shift. Tauc's line is fitted where α is 30,000 to 200,000 per cm, and no gap is given where it ends well below the cells' lowest transitions. The index is at 633 nm, from ε∞ in a finite field, with that spectrum's dispersion.", "check_against_measurements": {"summary": "Against measurements on dense films and bulk glasses of oxides and oxynitrides, this method's mean error, and its root-mean-square error in a change, were: density 1% low and 5% (45 cases); Young's modulus 18% low and 21% (29 cases); index 1% high and 3% (34 cases); dielectric constant κ 3% low and 37% (76 cases); Tauc gap 13% low and 23% (31 cases, and 1 with no value). Over amorphous materials of all sorts, they were 1% high and 2% for 50 bond lengths, and 1% high and 13% for 53 coordination numbers. No formation energy or thermal conductivity was compared.", "properties": {"density": {"bar": "met", "least_change_taken_as_resolved": "12%"}, "Young's modulus": {"bar": "missed, with an error in a change of 21% (23% among films), against a bar of 11% and 64% for predicting no change", "least_change_taken_as_resolved": "26%"}, "refractive index": {"bar": "missed, with an error in a change of 4.1% among films, against a bar of 3.5% and 19% for predicting no change", "least_change_taken_as_resolved": "7%"}, "dielectric constant κ": {"bar": "missed, with an error in a change of 37% (45% among films), against a bar of 15% and 90% for predicting no change", "least_change_taken_as_resolved": "45%"}, "Tauc gap": {"bar": "missed, with an error in a change of 23%, against a bar of 9% and 39% for predicting no change", "least_change_taken_as_resolved": "26%"}, "mean bond length": {"bar": "missed, with an error in a change of 2.7% among films, against a bar of 2% and 22% for predicting no change", "least_change_taken_as_resolved": "4%"}, "mean coordination number": {"bar": "missed, with an error in a change of 13% (15% among films), against a bar of 10% and 69% for predicting no change", "least_change_taken_as_resolved": "17%"}}}, "atoms_in_the_cell": {"Al": 24, "B": 12, "Ca": 6, "O": 60}, "density_g_per_cm3": 2.726, "youngs_modulus_gpa": 79.415, "mean_coordination": 4.31, "mean_bond_length_angstrom": 1.835, "formation_energy_ev_per_atom": -3.026, "static_dielectric_constant": 7.438, "refractive_index": 1.618, "tauc_gap_ev": 6.043, "bulk_modulus_gpa": 55.922, "shear_modulus_gpa": 31.431, "electronic_dielectric_constant": 2.58, "hse06_gap_between_levels_at_gamma_ev": 5.445, "failures": [], "structure_from_the_learned_potential": {"cubic_cell_side_angstrom": 10.672, "positions_angstrom": {"Al": [[3.886, 3.912, 7.459], [7.33, 0.92, 0.172], [2.842, 2.898, 2.813], [5.402, 4.141, 4.139], [6.84, 5.173, 2.146], [1.589, 7.559, 4.864], [9.901, 0.571, 1.807], [5.112, 9.039, 6.64], [5.063, 7.234, 4.367], [6.146, 2.049, 2.833], [6.493, 3.642, 7.013], [6.357, 6.827, 7.947], [1.103, 5.365, 6.575], [6.622, 0.807, 5.89], [10.502, 9.009, 3.55], [0.17, 4.01, 9.544], [2.213, 5.834, 1.113], [7.941, 3.979, 10.483], [2.049, 2.348, 5.469], [3.507, 0.708, 7.111], [2.442, 10.653, 4.143], [8.74, 5.688, 8.013], [3.376, 7.023, 6.702], [9.212, 6.993, 5.489]], "B": [[1.27, 1.92, 0.894], [9.804, 3.146, 1.43], [8.5, 9.242, 6.936], [1.993, 4.876, 3.903], [0.145, 7.625, 1.138], [0.152, 2.558, 7.064], [3.971, 6.516, 9.818], [5.854, 9.642, 9.209], [8.7, 6.962, 2.652], [2.136, 5.227, 9.191], [4.859, 9.374, 3.646], [3.404, 10.079, 9.558]], "Ca": [[4.696, 3.082, 10.385], [3.289, 8.749, 1.358], [8.479, 8.637, 10.075], [8.996, 1.672, 4.599], [8.853, 1.073, 8.134], [1.128, 8.358, 8.575]], "O": [[1.396, 5.022, 10.516], [8.718, 10.668, 0.71], [2.313, 0.413, 5.826], [9.851, 5.787, 6.611], [4.021, 10.414, 3.398], [9.838, 7.853, 2.261], [1.522, 7.199, 6.621], [2.242, 4.773, 2.523], [10.499, 8.042, 4.95], [8.575, 6.557, 3.921], [5.577, 5.767, 3.472], [6.436, 4.48, 0.568], [3.031, 5.263, 6.692], [4.975, 8.313, 2.801], [3.771, 6.439, 0.536], [1.608, 9.14, 3.684], [4.694, 9.599, 9.955], [2.618, 3.806, 4.465], [0.043, 2.61, 8.424], [7.927, 10.395, 6.392], [9.76, 10.505, 3.37], [9.363, 9.39, 8.002], [9.623, 2.232, 2.409], [2.372, 9.433, 10.108], [0.961, 5.14, 8.346], [3.327, 0.54, 8.82], [5.302, 7.099, 6.398], [4.576, 2.913, 3.071], [0.821, 3.493, 6.249], [5.255, 3.929, 5.806], [5.15, 0.22, 6.641], [3.343, 7.259, 4.783], [7.9, 6.957, 8.853], [0.186, 2.866, 0.479], [9.165, 4.604, 9.331], [7.448, 2.252, 6.561], [9.032, 4.201, 1.227], [0.869, 0.678, 1.174], [2.751, 6.578, 9.088], [3.096, 4.182, 9.093], [10.502, 7.859, 10.568], [3.474, 8.782, 7.189], [2.509, 2.437, 1.11], [7.883, 2.312, 9.957], [7.832, 6.61, 1.706], [6.08, 1.44, 1.232], [5.481, 9.039, 4.853], [10.321, 1.512, 6.383], [3.224, 2.423, 6.787], [6.083, 8.794, 8.144], [6.885, 10.438, 9.575], [6.926, 3.672, 3.227], [6.734, 1.103, 4.167], [5.377, 3.345, 8.305], [1.926, 1.637, 3.724], [7.2, 5.218, 7.277], [1.372, 7.276, 1.644], [1.19, 5.739, 4.548], [8.144, 8.037, 6.364], [5.131, 6.484, 9.187]]}}, "structure_relaxed_by_dft": {"cubic_cell_side_angstrom": 10.64, "positions_angstrom": {"Al": [[3.889, 3.89, 7.412], [7.301, 0.913, 0.186], [2.836, 2.889, 2.803], [5.392, 4.13, 4.141], [6.812, 5.169, 2.14], [1.578, 7.544, 4.846], [9.867, 0.584, 1.821], [5.103, 9.019, 6.609], [5.041, 7.221, 4.359], [6.129, 2.039, 2.831], [6.493, 3.63, 7.005], [6.361, 6.822, 7.899], [1.096, 5.343, 6.538], [6.622, 0.801, 5.882], [10.462, 8.991, 3.544], [0.178, 4.008, 9.523], [2.226, 5.828, 1.111], [7.91, 3.97, 10.455], [2.022, 2.319, 5.451], [3.489, 0.685, 7.087], [2.431, 10.618, 4.108], [8.727, 5.675, 7.992], [3.353, 7.009, 6.713], [9.168, 6.952, 5.456]], "B": [[1.269, 1.923, 0.88], [9.777, 3.165, 1.439], [8.475, 9.19, 6.937], [1.992, 4.859, 3.897], [0.147, 7.595, 1.13], [0.155, 2.533, 7.061], [3.982, 6.508, 9.762], [5.83, 9.6, 9.188], [8.66, 6.95, 2.622], [2.14, 5.222, 9.142], [4.864, 9.361, 3.618], [3.379, 10.039, 9.522]], "Ca": [[4.664, 3.061, 10.352], [3.301, 8.748, 1.328], [8.423, 8.572, 10.129], [8.988, 1.711, 4.609], [8.848, 1.04, 8.141], [1.053, 8.343, 8.535]], "O": [[1.403, 5.032, 10.479], [8.68, 10.628, 0.737], [2.306, 0.399, 5.791], [9.822, 5.761, 6.579], [4.014, 10.399, 3.37], [9.8, 7.842, 2.247], [1.508, 7.186, 6.603], [2.263, 4.767, 2.515], [10.452, 8.01, 4.932], [8.543, 6.508, 3.885], [5.557, 5.754, 3.469], [6.403, 4.461, 0.57], [3.017, 5.243, 6.66], [4.975, 8.291, 2.776], [3.77, 6.443, 0.513], [1.601, 9.109, 3.661], [4.666, 9.538, 9.936], [2.601, 3.78, 4.459], [0.059, 2.596, 8.422], [7.906, 10.35, 6.404], [9.739, 10.497, 3.387], [9.343, 9.327, 8.003], [9.601, 2.247, 2.418], [2.332, 9.399, 10.054], [0.954, 5.133, 8.31], [3.344, 0.55, 8.805], [5.277, 7.083, 6.369], [4.565, 2.904, 3.078], [0.791, 3.475, 6.22], [5.237, 3.907, 5.811], [5.141, 0.231, 6.62], [3.323, 7.25, 4.77], [7.892, 6.942, 8.834], [0.193, 2.885, 0.486], [9.134, 4.584, 9.304], [7.455, 2.246, 6.55], [8.995, 4.22, 1.236], [0.852, 0.681, 1.15], [2.766, 6.578, 9.014], [3.095, 4.175, 9.05], [10.463, 7.801, 10.523], [3.465, 8.785, 7.173], [2.518, 2.427, 1.1], [7.879, 2.297, 9.948], [7.778, 6.627, 1.672], [6.042, 1.428, 1.232], [5.48, 9.025, 4.831], [10.313, 1.466, 6.388], [3.197, 2.403, 6.772], [6.067, 8.768, 8.112], [6.854, 10.4, 9.564], [6.91, 3.665, 3.221], [6.731, 1.1, 4.163], [5.375, 3.329, 8.289], [1.905, 1.628, 3.696], [7.193, 5.213, 7.236], [1.374, 7.263, 1.644], [1.175, 5.718, 4.535], [8.104, 7.989, 6.348], [5.143, 6.459, 9.134]]}}, "run_times": ["melt and quench on the learned potential PET-MAD-S 1.6 (with VASP's single points, to correct its pressure), 6 runs (97 to 102 atoms): 5,589 to 6,429 s each on 4 vCPUs (AMD EPYC).", "r²SCAN+rVV10 relaxation in VASP, 6 runs (97 to 102 atoms): 194 to 760 s each on 16 vCPUs (AMD EPYC, Intel Xeon).", "r²SCAN response to a field in VASP, 4 runs (97 to 102 atoms): 1,021 to 1,545 s each on 16 vCPUs (AMD EPYC).", "r²SCAN+rVV10 force constants in VASP, 4 runs (97 to 102 atoms): 460 to 648 s each on 16 vCPUs (AMD EPYC, Intel Xeon).", "r²SCAN+rVV10 elastic constants in VASP, 6 runs (97 to 102 atoms): 667 to 984 s each on 16 vCPUs (AMD EPYC, Intel Xeon).", "HSE06 levels in VASP, 4 runs (97 to 102 atoms): 151 to 230 s each on 16 vCPUs (AMD EPYC).", "r²SCAN optical spectrum in VASP, 4 runs (97 to 102 atoms): 513 to 798 s each on 16 vCPUs (AMD EPYC, Intel Xeon)."]}